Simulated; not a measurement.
{"formula": "CsLuW2O8", "space_group": "P2/c", "property": "electric field gradients and quadrupole couplings", "method": {"name": "r²SCAN", "program": "dft", "known_error": "In our tests on 74 crystals, 83 quadrupole couplings of various elements lay typically 10% from the measured ones, and within 25% four times in five, though small ones can be far off."}, "notes": ["The gradients are for atoms at rest. Vzz is the tensor's principal value of largest size. A coupling is the size of eQVzz/h, for the isotope's tabulated quadrupole moment Q (Stone, IAEA, INDC(NDS)-0833, 2021). A site's number counts its element's sites in the structure's order.", "Spin–orbit coupling is left out, which can move the gradients at and beside Lu and W. In our tests it moved some heavy elements' by next to nothing, and Bi's in Bi₂Se₃ by over half.", "We haven't compared a gradient at W with measurement, so the known error doesn't cover it.", "The remaining notes are on the crystal's structure and ground state.", "In a wide-gap oxide of Ti, V, Nb, Ta, Mo or W, the gap in r²SCAN is typically 0 to 15% below the measured edge of absorption, by our tests."], "caution": "Some of these results are doubtful; see the notes after them.", "values": {"sites": {"Cs": {"Vzz_1e21_V_per_m2": 7.84, "asymmetry": 0.35, "isotope": "133Cs", "quadrupole_coupling_size_MHz": 0.65, "highest_NQR_line_MHz": 0.138}, "Lu": {"Vzz_1e21_V_per_m2": 7.59, "asymmetry": 0.58, "isotope": "175Lu", "quadrupole_coupling_size_MHz": 641, "highest_NQR_line_MHz": 132}, "W": {"Vzz_1e21_V_per_m2": -37.9, "asymmetry": 0.14}, "O1": {"Vzz_1e21_V_per_m2": 2.96, "asymmetry": 0.57, "Vzz_axis": "at 87° to its shortest bond (to W)", "isotope": "17O", "quadrupole_coupling_size_MHz": 1.83, "highest_NQR_line_MHz": 0.52}, "O2": {"Vzz_1e21_V_per_m2": 2.71, "asymmetry": 0.91, "Vzz_axis": "at 50° to its shortest bond (to W)", "isotope": "17O", "quadrupole_coupling_size_MHz": 1.67, "highest_NQR_line_MHz": 0.449}, "O3": {"Vzz_1e21_V_per_m2": 4.41, "asymmetry": 0.14, "Vzz_axis": "at 28° to its shortest bond (to W)", "isotope": "17O", "quadrupole_coupling_size_MHz": 2.73, "highest_NQR_line_MHz": 0.816}, "O4": {"Vzz_1e21_V_per_m2": 3.13, "asymmetry": 0.51, "Vzz_axis": "at 12° to its shortest bond (to W)", "isotope": "17O", "quadrupole_coupling_size_MHz": 1.94, "highest_NQR_line_MHz": 0.556}}}, "structure": {"cell": {"a": 9.58, "b": 5.103, "c": 7.36, "beta": 95.17}, "sites": [["Cs", "2e", 0, 0.0868, 0.25], ["Lu", "2f", 0.5, 0.0211, 0.25], ["W", "4g", 0.3121, 0.482, 0.4987], ["O", "4g", 0.145, 0.3913, 0.9573], ["O", "4g", 0.2959, 0.183, 0.6224], ["O", "4g", 0.3346, 0.3442, 0.2662], ["O", "4g", 0.4496, 0.2535, 0.9754]], "relaxed_in": "r²SCAN", "starting_structure": "a measured one from the Crystallography Open Database"}, "ground_state": {"method": "r²SCAN", "program": "dft", "energy_above_hull_meV_per_atom": 0, "magnetic_order": "none"}, "notes_on_the_results": {"notes": ["By Löwdin's projections, O1's p orbital along the axis of Vzz holds 1.52 electrons, and the two across it 1.59 each on average; O3's p orbital along the axis of Vzz holds 1.58 electrons, and the two across it 1.69 each on average; O4's p orbital along the axis of Vzz holds 1.59 electrons, and the two across it 1.70 each on average. These counts move charge from anions to cations, so they compare only between sites with like neighbours, and to about 0.03 electron. In our tests an imbalance of under 0.2 electron followed the gradient poorly.", "Where the asymmetry is near 1, Vzz's sign and axis say little."]}, "run_times": {"this_property": ["r²SCAN single point with electric field gradients (24 atoms, 120 k-points): 18 s on 16 vCPUs (AMD EPYC).", "r²SCAN single point (24 atoms, 120 k-points): 23 s on 16 vCPUs (AMD EPYC).", "Together these used 11 vCPU-minutes."]}}